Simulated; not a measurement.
{"material": "amorphous Ho₀.₆Ta₀.₄O₁.₉ on GaN", "family": "amorphous insulators on GaN and silicon carbide", "design": {"channel": "GaN", "host": "Ho", "guest": "Ta", "share": 0.4, "nitrogen": 0}, "what": "one periodic stack of amorphous Ho₀.₆Ta₀.₄O₁.₉ and GaN(0001), with two interfaces", "formula": "Ga120Ho22Ta14H18N120O77", "method": "Quenched from the melt with the learned potential PET-MAD, and partly relaxed in r²SCAN (our DFT code) with the channel's inner planes held. The barriers use this stack's line-up, HSE06 edges for the channel, and dielectric-dependent PBE0 edges for the vibrating glass. The channel is two mirrored halves, whose backs are capped with hydrogen and face each other across a gap.", "check_against_measurements": {"summary": "Barriers for holes were compared with 18 photoemission values from three groups, mostly of simple oxides on GaN. A change of insulator within one group's values was 0.63 eV off, against 1.03 eV for predicting no change, but among the metal oxides alone it was hardly better than predicting no change. Barriers for electrons failed the same check (1.6 eV off, no better than no change), and oxynitrides, the interface's own dipole and the other properties are unchecked.", "properties": {"barrier for holes": {"bar": "missed, with an error in a change of 0.63 eV, where 0.5 was allowed and predicting no change gives 1.03", "least_change_taken_as_resolved": "0.65 eV"}}, "failed": {"barrier for electrons": "an error in a change of 1.63 eV, against a bar of 0.50 and 1.60 for predicting no change"}}, "known_limit": "Against 12 measured cases on GaN and SiC, ten of this method's conduction edges were within about 0.8 eV, as often high as low. MgO's was about 3 eV too low, and that of an oxide of Al and Ti 1.5 eV too high. So a change in the barrier for electrons between insulators was no better than predicting none. Where our DFT code holds a lanthanide's 4f shell in the core, it uses pslibrary's PAW files with an added f projector. That projector was set by agreement with VASP, so a repeat in VASP isn't wholly independent.", "caveats": ["The learned potential treated Ho as Y. DFT has Ho with its 4f shell in the core, so the edges leave out any 4f levels.", "By our own rule, a cell is partly crystallised if its cations' strongest Bragg peak is over half a perfect crystal's. Glassy ones have 0.15 to 0.4 of it, and some lie between.", "The hybrid's gaps of these glasses can miss those of real films by about 2 eV either way. Silica's is 9.9 eV against a measured 8.9 (Afanas'ev and Stesmans, 2000), and MgO's barriers on GaN are 2.3 eV for holes and 0.1 for electrons, against a measured 1.2 and 2.8 (Supardan and colleagues, 2019)."], "quench_ps": 13.8, "partly_crystallised": false, "strongest_bragg_peak_of_the_cations": 0.289, "barriers_ev": {"electrons": 1.411, "holes": 1.396}, "r2scan_gap_at_one_k_point_ev": 2.321, "largest_force_left_ev_angstrom": 0.069, "structure_from_learned_potential": {"lattice_angstrom": [[9.567, 5.524, 0.0], [-9.567, 5.524, 0.0], [0.0, 0.0, 46.076]], "sites_fractional": [["Ga", 0.9996, 0.5033, 0.61], ["Ga", 0.1684, 0.8377, 0.6097], ["Ga", 0.0009, 0.0011, 0.6102], ["Ga", 0.1668, 0.3352, 0.6082], ["Ga", 0.3397, 0.6709, 0.6086], ["Ga", 0.3353, 0.1695, 0.6094], ["Ga", 0.5028, 0.5066, 0.6071], ["Ga", 0.667, 0.8376, 0.6093], ["Ga", 0.5019, 0.0033, 0.6096], ["Ga", 0.666, 0.3364, 0.6068], ["Ga", 0.8336, 0.671, 0.6096], ["Ga", 0.8303, 0.1694, 0.6096], ["N", 0.1688, 0.6693, 0.596], ["N", 0.3353, 0.0039, 0.5957], ["N", 0.1674, 0.1667, 0.5958], ["N", 0.3337, 0.5013, 0.5946], ["N", 0.5033, 0.838, 0.5945], ["N", 0.4976, 0.3361, 0.5945], ["N", 0.6684, 0.6728, 0.5946], ["N", 0.8356, 0.0041, 0.5959], ["N", 0.6655, 0.1697, 0.5942], ["N", 0.8346, 0.5052, 0.5952], ["N", 0.0017, 0.8357, 0.5953], ["N", 0.999, 0.3358, 0.5958], ["Ga", 0.1668, 0.667, 0.5533], ["Ga", 0.3339, 0.0004, 0.553], ["Ga", 0.1666, 0.1661, 0.553], ["Ga", 0.3333, 0.5003, 0.5524], ["Ga", 0.5008, 0.8341, 0.5526], ["Ga", 0.4992, 0.3332, 0.5522], ["Ga", 0.6675, 0.6681, 0.5524], ["Ga", 0.8339, 0.0005, 0.5532], ["Ga", 0.6664, 0.1664, 0.5524], ["Ga", 0.8341, 0.5012, 0.5527], ["Ga", 0.0005, 0.8337, 0.553], ["Ga", 0.9994, 0.3336, 0.5531], ["N", 0.0, 0.5, 0.5387], ["N", 0.1667, 0.8333, 0.5387], ["N", 0.0, 0.0, 0.5387], ["N", 0.1667, 0.3333, 0.5387], ["N", 0.3333, 0.6667, 0.5387], ["N", 0.3333, 0.1667, 0.5387], ["N", 0.5, 0.5, 0.5387], ["N", 0.6667, 0.8333, 0.5387], ["N", 0.5, 0.0, 0.5387], ["N", 0.6667, 0.3333, 0.5387], ["N", 0.8333, 0.6667, 0.5387], ["N", 0.8333, 0.1667, 0.5387], ["Ga", 0.0, 0.5, 0.4962], ["Ga", 0.1667, 0.8333, 0.4962], ["Ga", 0.0, 0.0, 0.4962], ["Ga", 0.1667, 0.3333, 0.4962], ["Ga", 0.3333, 0.6667, 0.4962], ["Ga", 0.3333, 0.1667, 0.4962], ["Ga", 0.5, 0.5, 0.4962], ["Ga", 0.6667, 0.8333, 0.4962], ["Ga", 0.5, 0.0, 0.4962], ["Ga", 0.6667, 0.3333, 0.4962], ["Ga", 0.8333, 0.6667, 0.4962], ["Ga", 0.8333, 0.1667, 0.4962], ["N", 0.1667, 0.6667, 0.4823], ["N", 0.3333, 1.0, 0.4823], ["N", 0.1667, 0.1667, 0.4823], ["N", 0.3333, 0.5, 0.4823], ["N", 0.5, 0.8333, 0.4823], ["N", 0.5, 0.3333, 0.4823], ["N", 0.6667, 0.6667, 0.4823], ["N", 0.8333, 1.0, 0.4823], ["N", 0.6667, 0.1667, 0.4823], ["N", 0.8333, 0.5, 0.4823], ["N", 0.0, 0.8333, 0.4823], ["N", 1.0, 0.3333, 0.4823], ["Ga", 0.1667, 0.6667, 0.4398], ["Ga", 0.3333, 1.0, 0.4398], ["Ga", 0.1667, 0.1667, 0.4398], ["Ga", 0.3333, 0.5, 0.4398], ["Ga", 0.5, 0.8333, 0.4398], ["Ga", 0.5, 0.3333, 0.4398], ["Ga", 0.6667, 0.6667, 0.4398], ["Ga", 0.8333, 1.0, 0.4398], ["Ga", 0.6667, 0.1667, 0.4398], ["Ga", 0.8333, 0.5, 0.4398], ["Ga", 0.0, 0.8333, 0.4398], ["Ga", 1.0, 0.3333, 0.4398], ["N", 0.0, 0.5, 0.4259], ["N", 0.1667, 0.8333, 0.4259], ["N", 0.0, 0.0, 0.4259], ["N", 0.1667, 0.3333, 0.4259], ["N", 0.3333, 0.6667, 0.4259], ["N", 0.3333, 0.1667, 0.4259], ["N", 0.5, 0.5, 0.4259], ["N", 0.6667, 0.8333, 0.4259], ["N", 0.5, 0.0, 0.4259], ["N", 0.6667, 0.3333, 0.4259], ["N", 0.8333, 0.6667, 0.4259], ["N", 0.8333, 0.1667, 0.4259], ["Ga", 0.0, 0.5, 0.3835], ["Ga", 0.1667, 0.8333, 0.3835], ["Ga", 0.0, 0.0, 0.3835], ["Ga", 0.1667, 0.3333, 0.3835], ["Ga", 0.3333, 0.6667, 0.3835], ["Ga", 0.3333, 0.1667, 0.3835], ["Ga", 0.5, 0.5, 0.3835], ["Ga", 0.6667, 0.8333, 0.3835], ["Ga", 0.5, 0.0, 0.3835], ["Ga", 0.6667, 0.3333, 0.3835], ["Ga", 0.8333, 0.6667, 0.3835], ["Ga", 0.8333, 0.1667, 0.3835], ["N", 0.1667, 0.6667, 0.3696], ["N", 0.3333, 1.0, 0.3696], ["N", 0.1667, 0.1667, 0.3696], ["N", 0.3333, 0.5, 0.3696], ["N", 0.5, 0.8333, 0.3696], ["N", 0.5, 0.3333, 0.3696], ["N", 0.6667, 0.6667, 0.3696], ["N", 0.8333, 1.0, 0.3696], ["N", 0.6667, 0.1667, 0.3696], ["N", 0.8333, 0.5, 0.3696], ["N", 0.0, 0.8333, 0.3696], ["N", 1.0, 0.3333, 0.3696], ["H", 0.3333, 1.0, 0.3474], ["H", 0.1667, 0.1667, 0.3474], ["H", 0.3333, 0.5, 0.3474], ["H", 0.5, 0.8333, 0.3474], ["H", 0.6667, 0.6667, 0.3474], ["H", 0.6667, 0.1667, 0.3474], ["H", 0.8333, 0.5, 0.3474], ["H", 0.0, 0.8333, 0.3474], ["H", 1.0, 0.3333, 0.3474], ["Ga", 0.9983, 0.5011, 0.0003], ["Ga", 0.1686, 0.8379, 0.0021], ["Ga", 0.0038, 0.0023, 0.0015], ["Ga", 0.1672, 0.3379, 0.9986], ["Ga", 0.3369, 0.6701, 1.0], ["Ga", 0.3359, 0.1706, 0.9991], ["Ga", 0.5002, 0.5048, 0.9998], ["Ga", 0.6688, 0.8372, 0.9996], ["Ga", 0.5014, 0.0043, 0.9994], ["Ga", 0.6655, 0.3378, 0.0001], ["Ga", 0.8342, 0.6688, 0.0017], ["Ga", 0.8327, 0.1737, 0.0015], ["N", 0.1688, 0.6706, 0.014], ["N", 0.3356, 0.0045, 0.0139], ["N", 0.1695, 0.172, 0.0128], ["N", 0.3314, 0.5016, 0.0137], ["N", 0.5027, 0.8386, 0.0137], ["N", 0.4994, 0.3364, 0.014], ["N", 0.6683, 0.6714, 0.014], ["N", 0.8368, 0.0059, 0.0134], ["N", 0.6653, 0.1706, 0.0143], ["N", 0.8314, 0.5012, 0.0144], ["N", 0.0018, 0.8363, 0.0153], ["N", 0.002, 0.3355, 0.0141], ["Ga", 0.1672, 0.6669, 0.0562], ["Ga", 0.3343, 0.0011, 0.0563], ["Ga", 0.1678, 0.1682, 0.0558], ["Ga", 0.3329, 0.5, 0.056], ["Ga", 0.5004, 0.8342, 0.056], ["Ga", 0.4999, 0.3336, 0.0561], ["Ga", 0.6666, 0.6672, 0.0563], ["Ga", 0.8335, 0.0005, 0.0562], ["Ga", 0.666, 0.1671, 0.0565], ["Ga", 0.833, 0.4997, 0.0565], ["Ga", 0.0004, 0.8337, 0.0571], ["Ga", 0.0009, 0.3337, 0.0563], ["N", 0.0, 0.5, 0.0703], ["N", 0.1667, 0.8333, 0.0703], ["N", 0.0, 0.0, 0.0703], ["N", 0.1667, 0.3333, 0.0703], ["N", 0.3333, 0.6667, 0.0703], ["N", 0.3333, 0.1667, 0.0703], ["N", 0.5, 0.5, 0.0703], ["N", 0.6667, 0.8333, 0.0703], ["N", 0.5, 0.0, 0.0703], ["N", 0.6667, 0.3333, 0.0703], ["N", 0.8333, 0.6667, 0.0703], ["N", 0.8333, 0.1667, 0.0703], ["Ga", 0.0, 0.5, 0.1127], ["Ga", 0.1667, 0.8333, 0.1127], ["Ga", 0.0, 0.0, 0.1127], ["Ga", 0.1667, 0.3333, 0.1127], ["Ga", 0.3333, 0.6667, 0.1127], ["Ga", 0.3333, 0.1667, 0.1127], ["Ga", 0.5, 0.5, 0.1127], ["Ga", 0.6667, 0.8333, 0.1127], ["Ga", 0.5, 0.0, 0.1127], ["Ga", 0.6667, 0.3333, 0.1127], ["Ga", 0.8333, 0.6667, 0.1127], ["Ga", 0.8333, 0.1667, 0.1127], ["N", 0.1667, 0.6667, 0.1266], ["N", 0.3333, 1.0, 0.1266], ["N", 0.1667, 0.1667, 0.1266], ["N", 0.3333, 0.5, 0.1266], ["N", 0.5, 0.8333, 0.1266], ["N", 0.5, 0.3333, 0.1266], ["N", 0.6667, 0.6667, 0.1266], ["N", 0.8333, 1.0, 0.1266], ["N", 0.6667, 0.1667, 0.1266], ["N", 0.8333, 0.5, 0.1266], ["N", 0.0, 0.8333, 0.1266], ["N", 1.0, 0.3333, 0.1266], ["Ga", 0.1667, 0.6667, 0.1691], ["Ga", 0.3333, 1.0, 0.1691], ["Ga", 0.1667, 0.1667, 0.1691], ["Ga", 0.3333, 0.5, 0.1691], ["Ga", 0.5, 0.8333, 0.1691], ["Ga", 0.5, 0.3333, 0.1691], ["Ga", 0.6667, 0.6667, 0.1691], ["Ga", 0.8333, 1.0, 0.1691], ["Ga", 0.6667, 0.1667, 0.1691], ["Ga", 0.8333, 0.5, 0.1691], ["Ga", 0.0, 0.8333, 0.1691], ["Ga", 1.0, 0.3333, 0.1691], ["N", 0.0, 0.5, 0.183], ["N", 0.1667, 0.8333, 0.183], ["N", 0.0, 0.0, 0.183], ["N", 0.1667, 0.3333, 0.183], ["N", 0.3333, 0.6667, 0.183], ["N", 0.3333, 0.1667, 0.183], ["N", 0.5, 0.5, 0.183], ["N", 0.6667, 0.8333, 0.183], ["N", 0.5, 0.0, 0.183], ["N", 0.6667, 0.3333, 0.183], ["N", 0.8333, 0.6667, 0.183], ["N", 0.8333, 0.1667, 0.183], ["Ga", 0.0, 0.5, 0.2255], ["Ga", 0.1667, 0.8333, 0.2255], ["Ga", 0.0, 0.0, 0.2255], ["Ga", 0.1667, 0.3333, 0.2255], ["Ga", 0.3333, 0.6667, 0.2255], ["Ga", 0.3333, 0.1667, 0.2255], ["Ga", 0.5, 0.5, 0.2255], ["Ga", 0.6667, 0.8333, 0.2255], ["Ga", 0.5, 0.0, 0.2255], ["Ga", 0.6667, 0.3333, 0.2255], ["Ga", 0.8333, 0.6667, 0.2255], ["Ga", 0.8333, 0.1667, 0.2255], ["N", 0.1667, 0.6667, 0.2394], ["N", 0.3333, 1.0, 0.2394], ["N", 0.1667, 0.1667, 0.2394], ["N", 0.3333, 0.5, 0.2394], ["N", 0.5, 0.8333, 0.2394], ["N", 0.5, 0.3333, 0.2394], ["N", 0.6667, 0.6667, 0.2394], ["N", 0.8333, 1.0, 0.2394], ["N", 0.6667, 0.1667, 0.2394], ["N", 0.8333, 0.5, 0.2394], ["N", 0.0, 0.8333, 0.2394], ["N", 1.0, 0.3333, 0.2394], ["H", 0.3333, 1.0, 0.2615], ["H", 0.1667, 0.1667, 0.2615], ["H", 0.3333, 0.5, 0.2615], ["H", 0.5, 0.8333, 0.2615], ["H", 0.6667, 0.6667, 0.2615], ["H", 0.6667, 0.1667, 0.2615], ["H", 0.8333, 0.5, 0.2615], ["H", 0.0, 0.8333, 0.2615], ["H", 1.0, 0.3333, 0.2615], ["O", 0.6966, 0.4135, 0.7673], ["O", 0.5599, 0.7286, 0.8932], ["Ho", 0.1831, 0.9983, 0.681], ["Ho", 0.8639, 0.1723, 0.7328], ["O", 0.8567, 0.6722, 0.8633], ["Ho", 0.5858, 0.0559, 0.7966], ["O", 0.8043, 0.3227, 0.9064], ["O", 0.4205, 0.7339, 0.8432], ["O", 0.6097, 0.0906, 0.7517], ["O", 0.1781, 0.1504, 0.7954], ["O", 0.8238, 0.6994, 0.6488], ["Ta", 0.6197, 0.8554, 0.8423], ["O", 0.6848, 0.0432, 0.9133], ["O", 0.3804, 0.3937, 0.6937], ["O", 0.5086, 0.8584, 0.6989], ["O", 0.8139, 0.1814, 0.9609], ["O", 0.9942, 0.5113, 0.6503], ["O", 0.6145, 0.3653, 0.7001], ["O", 0.1546, 0.4797, 0.8358], ["Ho", 0.191, 0.1718, 0.7463], ["O", 0.4703, 0.1714, 0.794], ["O", 0.1244, 0.4994, 0.9036], ["O", 0.7859, 0.9288, 0.8649], ["O", 0.964, 0.871, 0.8223], ["O", 0.3289, 0.0671, 0.726], ["Ho", 0.8155, 0.3535, 0.6765], ["O", 0.174, 0.9863, 0.9116], ["Ho", 0.1694, 0.5364, 0.7384], ["Ho", 0.8046, 0.6598, 0.8144], ["Ta", 0.7166, 0.7032, 0.8847], ["O", 0.0067, 0.9888, 0.9606], ["O", 0.0199, 0.7082, 0.9111], ["O", 0.8649, 0.2741, 0.7831], ["Ho", 0.4737, 0.6422, 0.6842], ["Ta", 0.4704, 0.542, 0.7679], ["O", 0.3552, 0.1844, 0.6519], ["O", 0.688, 0.1554, 0.7004], ["O", 0.1691, 0.3238, 0.6477], ["Ho", 0.4, 0.9015, 0.7352], ["Ho", 0.161, 0.6565, 0.9384], ["O", 0.0882, 0.5354, 0.7833], ["O", 0.3387, 0.8602, 0.9155], ["O", 0.3433, 0.161, 0.9588], ["Ta", 0.8866, 0.5011, 0.7674], ["O", 0.5138, 0.9941, 0.649], ["Ho", 0.857, 0.0282, 0.9372], ["Ho", 0.1876, 0.6752, 0.6704], ["O", 0.6923, 0.7099, 0.7019], ["O", 0.9729, 0.8553, 0.7021], ["Ho", 0.083, 0.8765, 0.8636], ["Ta", 0.1532, 0.3217, 0.6872], ["Ho", 0.3715, 0.5139, 0.8502], ["Ta", 0.3402, 0.0191, 0.9315], ["Ta", 0.998, 0.8303, 0.9377], ["O", 0.2067, 0.7344, 0.7171], ["Ta", 0.4992, 0.3565, 0.6689], ["Ho", 0.5405, 0.2474, 0.7411], ["Ho", 0.4909, 0.3722, 0.9305], ["O", 0.4117, 0.3494, 0.8366], ["Ta", 0.6865, 0.2053, 0.9346], ["O", 0.8731, 0.697, 0.9624], ["Ho", 0.8131, 0.1557, 0.872], ["O", 0.5021, 0.0187, 0.9586], ["O", 0.3158, 0.3879, 0.8998], ["O", 0.1804, 0.8496, 0.6497], ["O", 0.9983, 0.9856, 0.6507], ["O", 0.6942, 0.9129, 0.8051], ["O", 0.5026, 0.1691, 0.9138], ["O", 0.2739, 0.0441, 0.844], ["O", 0.1204, 0.3174, 0.7385], ["O", 0.8862, 0.5095, 0.8113], ["O", 0.358, 0.6742, 0.6479], ["Ho", 0.8313, 0.7984, 0.7399], ["O", 0.1582, 0.3322, 0.957], ["O", 0.9552, 0.2017, 0.8312], ["O", 0.4971, 0.5044, 0.9612], ["O", 0.8053, 0.9888, 0.6974], ["O", 0.9173, 0.6847, 0.7656], ["O", 0.3465, 0.6835, 0.9603], ["O", 0.6625, 0.6594, 0.7749], ["O", 0.8616, 0.3516, 0.8507], ["O", 0.653, 0.3486, 0.6464], ["O", 0.6294, 0.6657, 0.844], ["O", 0.9255, 0.4421, 0.7311], ["O", 0.866, 0.8445, 0.9111], ["O", 0.4113, 0.6248, 0.7407], ["Ho", 0.2448, 0.7015, 0.8153], ["Ta", 0.8369, 0.8407, 0.6733], ["O", 0.2354, 0.5214, 0.694], ["O", 0.3784, 0.5423, 0.8006], ["O", 0.6543, 0.3274, 0.9594], ["O", 0.3886, 0.8653, 0.784], ["O", 0.0023, 0.5016, 0.9619], ["Ta", 0.1507, 0.3549, 0.9173], ["Ho", 0.5111, 0.8257, 0.9304], ["Ho", 0.9524, 0.5398, 0.8773], ["O", 0.1395, 0.1511, 0.7001], ["O", 0.6773, 0.8507, 0.6507], ["O", 0.1211, 0.7159, 0.8511], ["O", 0.997, 0.1914, 0.9035], ["O", 0.9722, 0.2888, 0.6923], ["O", 0.5243, 0.5157, 0.6478], ["Ho", 0.9408, 0.0349, 0.8043], ["O", 0.6159, 0.0254, 0.8466], ["O", 0.6508, 0.5354, 0.9024], ["O", 0.4107, 0.3531, 0.758], ["Ta", 0.9735, 0.3766, 0.817], ["Ta", 0.6548, 0.0076, 0.6748], ["Ta", 0.3374, 0.1829, 0.8168], ["O", 0.9351, 0.021, 0.7565], ["O", 0.1725, 0.8563, 0.9604], ["O", 0.7946, 0.1656, 0.6486], ["O", 0.6802, 0.8631, 0.9601]]}, "structure_after_r2scan": {"lattice_angstrom": [[9.567, 5.524, 0.0], [-9.567, 5.524, 0.0], [0.0, 0.0, 46.076]], "sites_fractional": [["Ga", 0.9983, 0.4989, 0.6102], ["Ga", 0.1679, 0.8333, 0.6101], ["Ga", 0.0007, 0.9976, 0.6106], ["Ga", 0.1662, 0.3314, 0.6079], ["Ga", 0.3392, 0.667, 0.6089], ["Ga", 0.3346, 0.1659, 0.6093], ["Ga", 0.5027, 0.5031, 0.6076], ["Ga", 0.667, 0.8344, 0.6093], ["Ga", 0.5014, 0.9999, 0.6098], ["Ga", 0.6662, 0.3338, 0.6071], ["Ga", 0.8332, 0.6682, 0.6094], ["Ga", 0.8293, 0.1656, 0.61], ["N", 0.1683, 0.6655, 0.5963], ["N", 0.3347, 0.0004, 0.5959], ["N", 0.167, 0.1631, 0.5957], ["N", 0.3338, 0.498, 0.5947], ["N", 0.5028, 0.8347, 0.5948], ["N", 0.4977, 0.3331, 0.5947], ["N", 0.6678, 0.6696, 0.5947], ["N", 0.8356, 0.0012, 0.5962], ["N", 0.6651, 0.1668, 0.5944], ["N", 0.8343, 0.5025, 0.5953], ["N", 0.0019, 0.8329, 0.5954], ["N", 0.9981, 0.3319, 0.5959], ["Ga", 0.1668, 0.6666, 0.5534], ["Ga", 0.3337, 1.0, 0.5532], ["Ga", 0.1665, 0.1655, 0.553], ["Ga", 0.3334, 0.5, 0.5525], ["Ga", 0.5007, 0.8338, 0.5527], ["Ga", 0.4992, 0.333, 0.5524], ["Ga", 0.6672, 0.6676, 0.5525], ["Ga", 0.8339, 0.0004, 0.5534], ["Ga", 0.6663, 0.1661, 0.5526], ["Ga", 0.8341, 0.501, 0.5528], ["Ga", 0.0005, 0.8335, 0.5531], ["Ga", 0.9991, 0.3331, 0.5531], ["N", 0.0, 0.5, 0.5387], ["N", 0.1667, 0.8333, 0.5387], ["N", 0.0, 0.0, 0.5387], ["N", 0.1667, 0.3333, 0.5387], ["N", 0.3333, 0.6667, 0.5387], ["N", 0.3333, 0.1667, 0.5387], ["N", 0.5, 0.5, 0.5387], ["N", 0.6667, 0.8333, 0.5387], ["N", 0.5, 0.0, 0.5387], ["N", 0.6667, 0.3333, 0.5387], ["N", 0.8333, 0.6667, 0.5387], ["N", 0.8333, 0.1667, 0.5387], ["Ga", 0.0, 0.5, 0.4962], ["Ga", 0.1667, 0.8333, 0.4962], ["Ga", 0.0, 0.0, 0.4962], ["Ga", 0.1667, 0.3333, 0.4962], ["Ga", 0.3333, 0.6667, 0.4962], ["Ga", 0.3333, 0.1667, 0.4962], ["Ga", 0.5, 0.5, 0.4962], ["Ga", 0.6667, 0.8333, 0.4962], ["Ga", 0.5, 0.0, 0.4962], ["Ga", 0.6667, 0.3333, 0.4962], ["Ga", 0.8333, 0.6667, 0.4962], ["Ga", 0.8333, 0.1667, 0.4962], ["N", 0.1667, 0.6667, 0.4823], ["N", 0.3333, 1.0, 0.4823], ["N", 0.1667, 0.1667, 0.4823], ["N", 0.3333, 0.5, 0.4823], ["N", 0.5, 0.8333, 0.4823], ["N", 0.5, 0.3333, 0.4823], ["N", 0.6667, 0.6667, 0.4823], ["N", 0.8333, 1.0, 0.4823], ["N", 0.6667, 0.1667, 0.4823], ["N", 0.8333, 0.5, 0.4823], ["N", 0.0, 0.8333, 0.4823], ["N", 1.0, 0.3333, 0.4823], ["Ga", 0.1667, 0.6667, 0.4398], ["Ga", 0.3333, 1.0, 0.4398], ["Ga", 0.1667, 0.1667, 0.4398], ["Ga", 0.3333, 0.5, 0.4398], ["Ga", 0.5, 0.8333, 0.4398], ["Ga", 0.5, 0.3333, 0.4398], ["Ga", 0.6667, 0.6667, 0.4398], ["Ga", 0.8333, 1.0, 0.4398], ["Ga", 0.6667, 0.1667, 0.4398], ["Ga", 0.8333, 0.5, 0.4398], ["Ga", 0.0, 0.8333, 0.4398], ["Ga", 1.0, 0.3333, 0.4398], ["N", 0.0, 0.5, 0.4259], ["N", 0.1667, 0.8333, 0.4259], ["N", 0.0, 0.0, 0.4259], ["N", 0.1667, 0.3333, 0.4259], ["N", 0.3333, 0.6667, 0.4259], ["N", 0.3333, 0.1667, 0.4259], ["N", 0.5, 0.5, 0.4259], ["N", 0.6667, 0.8333, 0.4259], ["N", 0.5, 0.0, 0.4259], ["N", 0.6667, 0.3333, 0.4259], ["N", 0.8333, 0.6667, 0.4259], ["N", 0.8333, 0.1667, 0.4259], ["Ga", 0.0, 0.5, 0.3835], ["Ga", 0.1667, 0.8333, 0.3835], ["Ga", 0.0, 0.0, 0.3835], ["Ga", 0.1667, 0.3333, 0.3835], ["Ga", 0.3333, 0.6667, 0.3835], ["Ga", 0.3333, 0.1667, 0.3835], ["Ga", 0.5, 0.5, 0.3835], ["Ga", 0.6667, 0.8333, 0.3835], ["Ga", 0.5, 0.0, 0.3835], ["Ga", 0.6667, 0.3333, 0.3835], ["Ga", 0.8333, 0.6667, 0.3835], ["Ga", 0.8333, 0.1667, 0.3835], ["N", 0.1667, 0.6667, 0.3696], ["N", 0.3333, 1.0, 0.3696], ["N", 0.1667, 0.1667, 0.3696], ["N", 0.3333, 0.5, 0.3696], ["N", 0.5, 0.8333, 0.3696], ["N", 0.5, 0.3333, 0.3696], ["N", 0.6667, 0.6667, 0.3696], ["N", 0.8333, 1.0, 0.3696], ["N", 0.6667, 0.1667, 0.3696], ["N", 0.8333, 0.5, 0.3696], ["N", 0.0, 0.8333, 0.3696], ["N", 1.0, 0.3333, 0.3696], ["H", 0.3333, 1.0, 0.3474], ["H", 0.1667, 0.1667, 0.3474], ["H", 0.3333, 0.5, 0.3474], ["H", 0.5, 0.8333, 0.3474], ["H", 0.6667, 0.6667, 0.3474], ["H", 0.6667, 0.1667, 0.3474], ["H", 0.8333, 0.5, 0.3474], ["H", 0.0, 0.8333, 0.3474], ["H", 1.0, 0.3333, 0.3474], ["Ga", 0.9972, 0.4981, 0.9999], ["Ga", 0.1672, 0.8338, 0.0015], ["Ga", 0.0025, 0.9986, 0.0008], ["Ga", 0.1651, 0.334, 0.9982], ["Ga", 0.3349, 0.6664, 0.9994], ["Ga", 0.3343, 0.1667, 0.9987], ["Ga", 0.498, 0.5003, 0.9993], ["Ga", 0.6667, 0.8335, 0.9992], ["Ga", 0.4997, 0.0001, 0.999], ["Ga", 0.6637, 0.3338, 0.9995], ["Ga", 0.8328, 0.6652, 0.0015], ["Ga", 0.831, 0.1704, 0.0008], ["N", 0.1677, 0.6675, 0.0138], ["N", 0.3342, 0.0008, 0.0136], ["N", 0.1681, 0.1683, 0.0125], ["N", 0.3297, 0.4983, 0.0134], ["N", 0.501, 0.8349, 0.0134], ["N", 0.4981, 0.3324, 0.0137], ["N", 0.6666, 0.6677, 0.0135], ["N", 0.8355, 0.0026, 0.0129], ["N", 0.6637, 0.167, 0.0139], ["N", 0.8298, 0.4975, 0.0141], ["N", 0.001, 0.8332, 0.0149], ["N", 0.0002, 0.332, 0.0138], ["Ga", 0.1671, 0.6667, 0.0561], ["Ga", 0.3341, 0.0006, 0.0561], ["Ga", 0.1676, 0.1678, 0.0557], ["Ga", 0.3325, 0.4996, 0.0558], ["Ga", 0.5, 0.8337, 0.0559], ["Ga", 0.4998, 0.3332, 0.0559], ["Ga", 0.6663, 0.6668, 0.0561], ["Ga", 0.8334, 0.0003, 0.0559], ["Ga", 0.6658, 0.1668, 0.0562], ["Ga", 0.8327, 0.4992, 0.0563], ["Ga", 0.0003, 0.8333, 0.0569], ["Ga", 0.0007, 0.3333, 0.0561], ["N", 0.0, 0.5, 0.0703], ["N", 0.1667, 0.8333, 0.0703], ["N", 0.0, 0.0, 0.0703], ["N", 0.1667, 0.3333, 0.0703], ["N", 0.3333, 0.6667, 0.0703], ["N", 0.3333, 0.1667, 0.0703], ["N", 0.5, 0.5, 0.0703], ["N", 0.6667, 0.8333, 0.0703], ["N", 0.5, 0.0, 0.0703], ["N", 0.6667, 0.3333, 0.0703], ["N", 0.8333, 0.6667, 0.0703], ["N", 0.8333, 0.1667, 0.0703], ["Ga", 0.0, 0.5, 0.1127], ["Ga", 0.1667, 0.8333, 0.1127], ["Ga", 0.0, 0.0, 0.1127], ["Ga", 0.1667, 0.3333, 0.1127], ["Ga", 0.3333, 0.6667, 0.1127], ["Ga", 0.3333, 0.1667, 0.1127], ["Ga", 0.5, 0.5, 0.1127], ["Ga", 0.6667, 0.8333, 0.1127], ["Ga", 0.5, 0.0, 0.1127], ["Ga", 0.6667, 0.3333, 0.1127], ["Ga", 0.8333, 0.6667, 0.1127], ["Ga", 0.8333, 0.1667, 0.1127], ["N", 0.1667, 0.6667, 0.1266], ["N", 0.3333, 1.0, 0.1266], ["N", 0.1667, 0.1667, 0.1266], ["N", 0.3333, 0.5, 0.1266], ["N", 0.5, 0.8333, 0.1266], ["N", 0.5, 0.3333, 0.1266], ["N", 0.6667, 0.6667, 0.1266], ["N", 0.8333, 1.0, 0.1266], ["N", 0.6667, 0.1667, 0.1266], ["N", 0.8333, 0.5, 0.1266], ["N", 0.0, 0.8333, 0.1266], ["N", 1.0, 0.3333, 0.1266], ["Ga", 0.1667, 0.6667, 0.1691], ["Ga", 0.3333, 1.0, 0.1691], ["Ga", 0.1667, 0.1667, 0.1691], ["Ga", 0.3333, 0.5, 0.1691], ["Ga", 0.5, 0.8333, 0.1691], ["Ga", 0.5, 0.3333, 0.1691], ["Ga", 0.6667, 0.6667, 0.1691], ["Ga", 0.8333, 1.0, 0.1691], ["Ga", 0.6667, 0.1667, 0.1691], ["Ga", 0.8333, 0.5, 0.1691], ["Ga", 0.0, 0.8333, 0.1691], ["Ga", 1.0, 0.3333, 0.1691], ["N", 0.0, 0.5, 0.183], ["N", 0.1667, 0.8333, 0.183], ["N", 0.0, 0.0, 0.183], ["N", 0.1667, 0.3333, 0.183], ["N", 0.3333, 0.6667, 0.183], ["N", 0.3333, 0.1667, 0.183], ["N", 0.5, 0.5, 0.183], ["N", 0.6667, 0.8333, 0.183], ["N", 0.5, 0.0, 0.183], ["N", 0.6667, 0.3333, 0.183], ["N", 0.8333, 0.6667, 0.183], ["N", 0.8333, 0.1667, 0.183], ["Ga", 0.0, 0.5, 0.2255], ["Ga", 0.1667, 0.8333, 0.2255], ["Ga", 0.0, 0.0, 0.2255], ["Ga", 0.1667, 0.3333, 0.2255], ["Ga", 0.3333, 0.6667, 0.2255], ["Ga", 0.3333, 0.1667, 0.2255], ["Ga", 0.5, 0.5, 0.2255], ["Ga", 0.6667, 0.8333, 0.2255], ["Ga", 0.5, 0.0, 0.2255], ["Ga", 0.6667, 0.3333, 0.2255], ["Ga", 0.8333, 0.6667, 0.2255], ["Ga", 0.8333, 0.1667, 0.2255], ["N", 0.1667, 0.6667, 0.2394], ["N", 0.3333, 1.0, 0.2394], ["N", 0.1667, 0.1667, 0.2394], ["N", 0.3333, 0.5, 0.2394], ["N", 0.5, 0.8333, 0.2394], ["N", 0.5, 0.3333, 0.2394], ["N", 0.6667, 0.6667, 0.2394], ["N", 0.8333, 1.0, 0.2394], ["N", 0.6667, 0.1667, 0.2394], ["N", 0.8333, 0.5, 0.2394], ["N", 0.0, 0.8333, 0.2394], ["N", 1.0, 0.3333, 0.2394], ["H", 0.3333, 1.0, 0.2615], ["H", 0.1667, 0.1667, 0.2615], ["H", 0.3333, 0.5, 0.2615], ["H", 0.5, 0.8333, 0.2615], ["H", 0.6667, 0.6667, 0.2615], ["H", 0.6667, 0.1667, 0.2615], ["H", 0.8333, 0.5, 0.2615], ["H", 0.0, 0.8333, 0.2615], ["H", 1.0, 0.3333, 0.2615], ["O", 0.6885, 0.3887, 0.7659], ["O", 0.5629, 0.7327, 0.8907], ["Ho", 0.1827, 0.9851, 0.6815], ["Ho", 0.8646, 0.1562, 0.7323], ["O", 0.8442, 0.6469, 0.8635], ["Ho", 0.5586, 0.016, 0.7961], ["O", 0.7946, 0.3087, 0.9057], ["O", 0.411, 0.7089, 0.8409], ["O", 0.5921, 0.0619, 0.7522], ["O", 0.1633, 0.1198, 0.7956], ["O", 0.8231, 0.6941, 0.6486], ["Ta", 0.6107, 0.8349, 0.8426], ["O", 0.6802, 0.0303, 0.9126], ["O", 0.379, 0.3839, 0.6933], ["O", 0.5032, 0.8443, 0.6987], ["O", 0.8075, 0.1695, 0.9602], ["O", 0.9905, 0.4981, 0.6505], ["O", 0.6062, 0.3436, 0.7006], ["O", 0.1517, 0.455, 0.8338], ["Ho", 0.1787, 0.1491, 0.7466], ["O", 0.4539, 0.1412, 0.7938], ["O", 0.1149, 0.485, 0.9035], ["O", 0.7893, 0.9142, 0.8615], ["O", 0.9528, 0.8406, 0.8216], ["O", 0.3213, 0.0417, 0.7245], ["Ho", 0.8135, 0.3389, 0.677], ["O", 0.167, 0.9725, 0.9108], ["Ho", 0.1661, 0.5182, 0.7386], ["Ho", 0.794, 0.6328, 0.8141], ["Ta", 0.7088, 0.6864, 0.8841], ["O", 0.0001, 0.977, 0.9599], ["O", 0.0138, 0.6956, 0.9103], ["O", 0.8639, 0.2628, 0.7811], ["Ho", 0.469, 0.6278, 0.6843], ["Ta", 0.4669, 0.5154, 0.7663], ["O", 0.353, 0.1747, 0.6518], ["O", 0.6883, 0.1429, 0.7016], ["O", 0.1674, 0.3129, 0.6473], ["Ho", 0.3868, 0.8795, 0.7346], ["Ho", 0.1585, 0.647, 0.937], ["O", 0.0841, 0.5172, 0.7831], ["O", 0.3348, 0.8495, 0.9146], ["O", 0.3368, 0.1496, 0.9583], ["Ta", 0.8783, 0.4757, 0.7665], ["O", 0.5126, 0.9878, 0.6491], ["Ho", 0.8507, 0.0175, 0.9372], ["Ho", 0.1817, 0.6589, 0.6707], ["O", 0.6906, 0.6992, 0.7018], ["O", 0.972, 0.8452, 0.7023], ["Ho", 0.0682, 0.8469, 0.8636], ["Ta", 0.1523, 0.3079, 0.6869], ["Ho", 0.3636, 0.4889, 0.8473], ["Ta", 0.3314, 0.0049, 0.9311], ["Ta", 0.9908, 0.8176, 0.9371], ["O", 0.1981, 0.7112, 0.7169], ["Ta", 0.4979, 0.3451, 0.6691], ["Ho", 0.5313, 0.2207, 0.7406], ["Ho", 0.4767, 0.355, 0.9302], ["O", 0.3937, 0.3151, 0.8374], ["Ta", 0.677, 0.1916, 0.9339], ["O", 0.8672, 0.6852, 0.962], ["Ho", 0.8073, 0.1355, 0.8709], ["O", 0.4973, 0.0074, 0.9579], ["O", 0.3059, 0.3706, 0.8999], ["O", 0.1789, 0.8363, 0.6502], ["O", 0.9982, 0.9776, 0.651], ["O", 0.679, 0.8877, 0.8046], ["O", 0.4946, 0.1559, 0.9133], ["O", 0.2573, 0.0068, 0.8432], ["O", 0.1129, 0.2971, 0.7388], ["O", 0.8773, 0.4867, 0.8107], ["O", 0.3538, 0.6624, 0.6482], ["Ho", 0.8286, 0.7781, 0.7398], ["O", 0.1479, 0.3182, 0.9567], ["O", 0.9429, 0.1778, 0.8294], ["O", 0.4873, 0.4885, 0.9608], ["O", 0.8036, 0.979, 0.6972], ["O", 0.9102, 0.6599, 0.7646], ["O", 0.3426, 0.6768, 0.9595], ["O", 0.6586, 0.6354, 0.774], ["O", 0.8611, 0.3331, 0.8508], ["O", 0.6548, 0.3429, 0.6468], ["O", 0.6201, 0.642, 0.8437], ["O", 0.926, 0.426, 0.7302], ["O", 0.8582, 0.8299, 0.9105], ["O", 0.4059, 0.5998, 0.74], ["Ho", 0.2302, 0.6776, 0.8158], ["Ta", 0.8363, 0.8335, 0.6737], ["O", 0.2317, 0.5065, 0.694], ["O", 0.3768, 0.5113, 0.7994], ["O", 0.6483, 0.3156, 0.9588], ["O", 0.3675, 0.8345, 0.7829], ["O", 0.0018, 0.498, 0.9615], ["Ta", 0.1409, 0.3397, 0.917], ["Ho", 0.5077, 0.8173, 0.9296], ["Ho", 0.9385, 0.5154, 0.8784], ["O", 0.1424, 0.1393, 0.7002], ["O", 0.677, 0.845, 0.6507], ["O", 0.1052, 0.6859, 0.8513], ["O", 0.9876, 0.1765, 0.9028], ["O", 0.9704, 0.2723, 0.6921], ["O", 0.5226, 0.507, 0.6482], ["Ho", 0.9252, 0.0043, 0.8047], ["O", 0.6073, 0.004, 0.8467], ["O", 0.6327, 0.521, 0.9027], ["O", 0.4011, 0.3246, 0.7566], ["Ta", 0.9671, 0.3561, 0.8161], ["Ta", 0.6495, 0.995, 0.6752], ["Ta", 0.3212, 0.1503, 0.8171], ["O", 0.9279, 0.9993, 0.7568], ["O", 0.1682, 0.8447, 0.9596], ["O", 0.7907, 0.1574, 0.6491], ["O", 0.6741, 0.8533, 0.9595]]}, "definitions": "The barrier for holes is the channel's valence edge less the insulator's, and that for electrons is the insulator's conduction edge less the channel's. By our own rule, the glass's valence edge passes over one filled level for every 20 anions, which in oxides usually puts it 0.2 to 0.7 eV under the highest, and with nitrogen can put it further. Its conduction edge passes over up to as many empty levels that are spread over fewer than ten atoms.", "run_times": ["r²SCAN and HSE06 on the channel's crystal in our DFT code (4 atoms): 11 s on 16 vCPUs (Intel Xeon).", "melt, quench and vibrations of the glass with PET-MAD, 6 runs (99 atoms): 1,888 to 2,299 s each on 4 vCPUs (AMD EPYC).", "r²SCAN relaxation of the glass in our DFT code, 6 runs (99 atoms): 182 to 586 s each on 16 vCPUs (Intel Xeon).", "levels of the glass in our DFT code, once with HSE06 and twice with dielectric-dependent PBE0, 6 runs (99 atoms): 315 to 493 s each on 16 vCPUs (Intel Xeon).", "melt and quench of the insulator on the channel with PET-MAD, 10 runs (281 atoms): 806 to 1,570 s each on 16 vCPUs (AMD EPYC, Intel Xeon).", "r²SCAN relaxation of the stack in our DFT code, 10 runs (371 atoms): 533 to 1,137 s each on 16 vCPUs (Intel Xeon)."]}